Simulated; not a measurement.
{"formula": "Rh2ZnIn", "space_group": "Fm-3m", "property": "optical response and colour of a metal", "method": {"name": "r²SCAN", "program": "dft", "known_error": "In our tests on 21 metals, its reflectance near 633 nm missed the measured one by 4 percentage points in the median, but by 19 to 28 in copper, TiN and AuAl₂, and in an earlier test by 38 in VN."}, "notes": ["The spectrum is that of independent particles, without local fields or spin–orbit coupling. The free electrons' damping isn't calculated, but taken as 0.1 eV. The transitions between bands are smeared by 0.1 eV, and their lifetimes, which would smooth peaks and dips, are left out.", "A reflectance is a flat surface's at normal incidence, and the colour is that of its mirror reflection in daylight. They and ε are means over polarisations. The film is free-standing and has that mean ε, and the sunlight is AM1.5G. The sphere is far smaller than the wavelength, and a value for a range is a mean over photon energy.", "The lowest plasmon is taken as the first energy at which ε₁ rises through zero with an ε₂ under 2, or under 5 if that zero is sharp. The strongest peak of energy loss can lie far higher. Over 8 eV ε₁ often grazes zero, so the plasmon can be many eV wide, and another zero could have counted. Its energy hasn't been tested against measurement."], "values": {"unscreened_plasma_energy_of_free_electrons_eV": 5.64, "lowest_plasmon_eV": 12.99, "interband_onset_eV": null, "reflectance_percent": {"450 nm": 51, "550 nm": 54, "633 nm": 53, "650 nm": 52}, "permittivity_at_633_nm": {"ε1": 1.2, "ε2": 20}, "interband_ε2": {"0.5 eV": 13, "0.75 eV": 14, "1 eV": 16, "1.25 eV": 17, "1.5 eV": 19, "2 eV": 20, "3 eV": 11, "5 eV": 4.4}, "colour_CIELAB": {"L*": 78, "a*": -2, "b*": 3, "C*": 4}, "sunlight_absorbed_by_an_opaque_piece_percent": 43, "daylight_through_a_10_nm_film_percent": 25, "absorption_of_a_small_sphere_in_water_um2_per_um3": {"400 to 700 nm": 18, "700 to 1350 nm": 7.2}, "mean_interband_ε2_from_800_to_2500_nm": 16}, "structure": {"cell": {"a": 6.201}, "sites": [["Rh", "8c", 0.25, 0.25, 0.25], ["Zn", "4a", 0, 0, 0], ["In", "4b", 0.5, 0.5, 0.5]], "relaxed_in": "r²SCAN", "starting_structure": "a calculated one from the Open Quantum Materials Database"}, "ground_state": {"method": "r²SCAN", "program": "dft", "energy_above_hull_meV_per_atom": 0, "magnetic_order": "none"}, "notes_on_the_results": {"notes": ["The mean ε₁ first rises through zero at 1.56 eV, but with an ε₂ of 19 that is too damped to count as a plasmon. The lowest zero that is sharp, or has little loss, is the plasmon at 12.99 eV.", "Up to 8 eV, the mean ε₂ of the transitions between bands has local peaks of 20 at 2.0 eV and 11 at 5.4 eV. It is already over 1 at 0.3 eV, the lowest energy that is looked at, so no onset is given. A clear window, in which it stays under 1 just above the plasmon, is looked for only where the plasmon lies under 5 eV.", "Between 0.5 and 5 eV, a small sphere of it in water absorbs with its most prominent peak at 4.12 eV, where its cross-section for each volume is 62 μm² per μm³ and ε is −0.34 + 5.2i. The sphere's plasmon needs ε₁ near −3.5 and a small ε₂."]}, "run_times": {"this_property": ["r²SCAN single point with independent-particle optics (4 atoms, 1,024 k-points, 59 bands, k·p interpolation between the k-points): 20 s on 4 vCPUs (AMD EPYC)."]}}